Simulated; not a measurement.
{"formula": "C20H18N4", "space_group": "P-1", "property": "band gap", "method": {"name": "HSE06, without phonons or spin–orbit coupling, but for the values that name the coupling", "program": "dft", "known_error": ""}, "notes": ["Coordinates of k are in the reciprocal axes of the conventional cell."], "structure": {"cell": {"a": 5.779, "b": 8.082, "c": 8.648, "alpha": 95.09, "beta": 89.78, "gamma": 105.38}, "sites": [["C", "2i", -0.0059, 0.1906, 0.1258], ["C", "2i", 0.0517, 0.5296, 0.7878], ["C", "2i", 0.0374, 0.6423, 0.2993], ["C", "2i", 0.077, 0.3466, 0.2142], ["C", "2i", 0.1262, 0.2415, 0.6905], ["C", "2i", 0.2626, 0.5732, 0.878], ["C", "2i", 0.3316, 0.7339, 0.9623], ["C", "2i", 0.3636, 0.8401, 0.4313], ["C", "2i", 0.4078, 0.9871, 0.3496], ["C", "2i", 0.4599, 0.8553, 0.5815], ["H", "2i", 0.0624, 0.133, 0.6034], ["H", "2i", 0.0937, 0.0937, 0.123], ["H", "2i", 0.1404, 0.1899, 0.8018], ["H", "2i", 0.2399, 0.3742, 0.2842], ["H", "2i", 0.3068, 0.3135, 0.6616], ["H", "2i", 0.3728, 0.4843, 0.8838], ["H", "2i", 0.3426, 0.9754, 0.2305], ["H", "2i", 0.427, 0.7412, 0.644], ["H", "2i", 0.4951, 0.7709, 0.0335], ["N", "2i", 0.2067, 0.8509, 0.9627], ["N", "2i", 0.2478, 0.6769, 0.3614]], "relaxed_in": "r²SCAN+rVV10", "starting_structure": "a measured one from the Crystallography Open Database"}, "values": {"band_gap_eV": 2.8, "gap_type": "indirect", "valence_top_at": "zone-boundary point k = (0.5, 0, 0)", "conduction_bottom_at": "zone-boundary point k = (0.5, −0.5, 0.5)", "least_direct_gap_eV": 2.88, "least_direct_gap_at": "zone-boundary point k = (0.5, −0.5, 0.5)", "band_gap_with_spin_orbit_eV": 2.8}, "ground_state": {"method": "r²SCAN+rVV10", "program": "dft", "energy_above_hull_meV_per_atom": 205, "band_gap_eV": 2.01, "magnetic_order": "none"}, "notes_on_the_results": {"notes": ["Spin–orbit coupling doesn't change the gap in r²SCAN on this structure, and so is taken not to change HSE06's."]}, "run_times": {"this_property": ["HSE06 single point with band energies (42 atoms, 30 k-points, bands at 6 k-points): 15 s on 16 vCPUs (AMD EPYC).", "r²SCAN single point, 2 runs (42 atoms): 5 s (24 k-points) and 10 s (112 k-points) on 16 vCPUs (AMD EPYC).", "r²SCAN single point with band energies, 3 runs (42 atoms, 24 k-points): from 6 s (bands at 15 k-points) to 9 s (bands at 114 k-points) on 16 vCPUs (AMD EPYC), summing to 22 s.", "r²SCAN+SOC single point with band energies (42 atoms, 24 k-points, with a search for the band edges over many further k-points): 11 s on 16 vCPUs (AMD EPYC).", "Together these used 17 vCPU-minutes.", "Of these, the runs added for a study of the band edges with spin–orbit coupling (methods run: r²SCAN, r²SCAN+SOC) used 13 vCPU-minutes.", "A calculation may also rest on runs that weren't added for it."]}}